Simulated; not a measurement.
{"formula": "MnFeV4O12", "space_group": "C2", "property": "magnetic ground state among collinear orders", "method": {"name": "r²SCAN+U (U = 1.7 eV on Mn, 2.5 eV on Fe and 1 eV on V)", "program": "dft", "known_error": "On oxides and halides with a U in our tests, it told rightly whether a magnet has a net moment or is an antiferromagnet in 158 of 184, missed measured ordered moments by 0.3 μB on average, and gave an order to 10 of 11 that really have none. Its competing phases and elements may have used one too. Put on one zero, their energies agreed within 0.13 meV per atom in nine of ten, but about one magnetic run in fifty ended in another state."}, "notes": ["The moments are spins alone, and a site's is that within a sphere whose radius is about 0.4 of its atom's shortest bond.", "A label such as V1 counts that element's sites, in the structure's order.", "In our tests on oxides, the gap in r²SCAN with a U missed measured ones by 0.5 eV on average, and was about as often too wide as too narrow."], "caution": "Some of these results are doubtful; see the notes after them.", "structure": {"cell": {"a": 10.046, "b": 9.096, "c": 5.819, "beta": 110.56}, "sites": [["Mn", "2a", 0, -0.0004, 0], ["Fe", "2b", 0, 0.8239, 0.5], ["V", "4c", 0.2008, 0.5004, 0.4911], ["V", "4c", 0.2025, 0.3221, 0.9941], ["O", "4c", 0.1189, 0.8346, 0.8891], ["O", "4c", 0.1198, 0.9904, 0.399], ["O", "4c", 0.1374, 0.4165, 0.1986], ["O", "4c", 0.1404, 0.4039, 0.6992], ["O", "4c", 0.1437, 0.6714, 0.4689], ["O", "4c", 0.1508, 0.1493, 0.9745]], "relaxed_in": "r²SCAN+U (U = 1.7 eV on Mn, 2.5 eV on Fe and 1 eV on V)", "starting_structure": "a calculated one from the Materials Project"}, "values": {"magnetic_order": "ferromagnetic", "kind_of_order_is_decided_in_this_method": true, "net_moment_μB_per_formula_unit": 9.0, "magnetisation_T": 0.42, "site_moments_μB": {"Mn": 4.1, "Fe": 3.44, "V1": 0.08, "V2": 0.11}, "list_of_orders": [{"order": "parallel spins", "energy_meV_per_magnetic_atom": 0}, {"order": "spins opposed in none of the Fe–Mn pairs at 3.32 Å and half at 5.67 Å", "energy_meV_per_magnetic_atom": 0.7}, {"order": "spins opposed in none of the Fe–Mn pairs at 3.32 Å and all at 5.67 Å", "energy_meV_per_magnetic_atom": 1.8}, {"order": "spins opposed in 1/4 of the Fe–Mn pairs at 3.32 Å and 1/4 at 5.67 Å", "energy_meV_per_magnetic_atom": 2.1}, {"order": "Fe opposed to Mn (spins opposed in all of the Fe–Mn pairs at 3.32 Å and all at 5.67 Å)", "energy_meV_per_magnetic_atom": 6.4}]}, "ground_state": {"method": "r²SCAN+U", "program": "dft", "energy_above_hull_meV_per_atom": 8}, "notes_on_the_results": {"notes": ["By their coarse meshes of k-points, the list's energies can be several meV off.", "This is the lowest state found from 11 collinear starts. The list's distances and energies, per Mn or Fe atom, are from rougher runs with fewer k-points, on the structure relaxed from parallel spins. With the full k-points, and relaxed only where that promised a gain, the best other state lies 0.7 meV per Mn or Fe atom higher. The list leaves out further states, from +3.1 up.", "The electrons with a U may settle in several states, and this is the lowest that a search found in this cell."]}}